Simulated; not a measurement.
{"formula": "BiFeO3", "space_group": "R-3c", "property": "refractive index and optical absorption", "method": {"name": "r²SCAN+U by independent particles, moved to HSE06's gap, without excitons, local fields, phonons or spin–orbit coupling", "program": "dft", "known_error": "We have no test on magnets, and in our tests on 54 other crystals with direct gaps over 1.2 eV, it missed the refractive index measured below the gap by 3% on average."}, "notes": ["In a magnet one shift for all transitions is crude, and those within an ion's own shell, which colour many such crystals, are missing. If p, d or f levels of Bi form a band edge, spin–orbit coupling mixes them, which can brighten a weak or forbidden transition, though not one that parity forbids, and can shrink the spread between polarisations.", "Spin–orbit coupling, which is left out, narrows the band gap by an estimated 0.21 eV, and may move the onsets by as much.", "The onsets share the error of HSE06's gap. In our tests on 44 magnetic insulators of 3d metals, HSE06 missed the measured gap, mostly an edge of absorption, by 0.7 eV on average, and was usually too wide.", "Coordinates of k are in the reciprocal axes of the conventional cell.", "The remaining notes are on the crystal's structure and ground state.", "In our tests on oxides, the gap in r²SCAN with a U missed measured ones by 0.5 eV on average, and was about as often too wide as too narrow.", "With spin–orbit coupling a gap in r²SCAN+U is usually too narrow, so it needn't be nearer the real one than the gap without.", "r²SCAN+U can choose the wrong magnetic order, or give one to a crystal that really has none."], "values": {"refractive_index_at_long_wavelengths": 2.67, "electronic_permittivity": 7.13, "refractive_index_at_589_nm": 2.87, "refractive_index_at_589_nm_by_polarisation": {"across c": 2.88, "along c": 2.85}, "birefringence_at_long_wavelengths": 0.048, "birefringence_at_589_nm": 0.038, "abbe_number": null, "onset_of_direct_absorption_at_1_per_μm_eV": 2.79, "onset_above_band_gap_eV": 0.11, "onset_of_direct_absorption_at_10_per_μm_eV": 3.31, "direct_absorption_at_589_nm_per_μm": 0, "efficiency_of_an_ideal_solar_cell_0.5_μm_thick_by_direct_absorption_percent": 7.4}, "measured": ["Measured on BiFeO3 (rhombohedral perovskite, R3c): refractive index 2.6 (at 445 nm, 298 K, approximate peak value, sol-gel film on Si, trace Bi2Fe4O9, spectroscopic ellipsometry).", "Measured on BiFeO3 (rhombohedral 3m perovskite, R3c): refractive index 2.836 (film, 47 nm, at 800 nm, in the basal plane, spectroscopic ellipsometry).", "Measured on BiFeO3 (R3c): refractive index 2.6 (film, at 635 nm, transmission).", "Measured on BiFeO3 (R3c): refractive index 2.6 (film, at 635 nm, approximate, on quartz, grown at 700 °C, transmission).", "Measured on BiFeO3 (R3c): refractive index 2.91 (at 1550 nm, 298 K, polycrystalline film, spectroscopic ellipsometry).", "Measured on BiFeO3 (R3c): refractive index 3.22 (at 600 nm, 298 K, polycrystalline film, graded-index model, spectroscopic ellipsometry).", "Measured on FeBiO3 (R3c): size of the birefringence 0.34 (at 550 nm, optically negative, 297 K, retardation measured on an oblique cut)."], "structure": {"cell": {"a": 5.582, "c": 13.308}, "sites": [["Bi", "6a", 0, 0, 0.25], ["Fe", "6b", 0, 0, 0], ["O", "18e", 0.4163, 0, 0.25]], "relaxed_in": "r²SCAN+U (U = 2.5 eV on Fe)", "starting_structure": "a calculated one from the Open Quantum Materials Database"}, "ground_state": {"method": "r²SCAN+U", "program": "dft", "energy_above_hull_meV_per_atom": 65, "magnetic_order": "antiferromagnetic"}, "notes_on_the_results": {"notes": ["Every transition is moved up by 0.58 eV, which makes the least direct gap 2.68 eV, as in HSE06. That is also its band gap.", "The transition across r²SCAN+U's least direct gap, at the zone-boundary point k = (0, 0, 1.5), is weak: its Kane energy 2|p|²/m is 0.95 eV, as a mean over polarisations (0.00 across c and 2.9 along c). The first transition at that point whose mean Kane energy is 1 eV or more lies 1.21 eV higher.", "Some polarisation reaches 1 per μm at 2.70 eV, and at 2.89 eV all of them do, a spread of 0.19 eV. By axis, it is first reached at 2.89 eV across c and 2.70 eV along c.", "Up to 10 eV, the mean ε₂, smoothed by 0.1 eV, has peaks of 12 at 4.9 eV and 10 at 6.1 eV.", "The mean index rises by 0.1972 from 656 to 486 nm, for an Abbe number of 9.5, which doesn't count, since the crystal absorbs at or near those wavelengths.", "Sunlight (AM1.5G) offers 4.2 mA/cm² above the band gap of 2.68 eV, of which a film 500 nm thick on a mirror, with no reflection at its front, absorbs 3.4. With only the radiative loss of a perfect absorber with that gap, a film's efficiency would be 7.4%.", "The remaining notes are on the crystal's structure and ground state.", "Another structure of this formula, a measured one (COD 2102909) in space group R3c, lies 62 meV per atom below the crystal."]}, "run_times": {"this_property": ["HSE06 single point with band energies (10 atoms, 4×4×4 k-mesh, bands at 2 k-points, spin-polarised): 26 s on 16 vCPUs (AMD EPYC).", "r²SCAN+U single point with independent-particle optics (10 atoms, 7×7×7 k-mesh, 87 bands, k·p interpolation between the k-points, spin-polarised): 90 s on 4 vCPUs (Intel Xeon).", "r²SCAN+U single point with independent-particle optics (10 atoms, 7×7×7 k-mesh, 1 k-point for the optics, 25 empty bands, spin-polarised): 47 s on 4 vCPUs (Intel Xeon).", "Together these used 16 vCPU-minutes."]}}